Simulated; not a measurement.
{"formula": "CeOBr2", "space_group": "P2_1/m", "property": "electric field gradients and quadrupole couplings", "method": {"name": "r²SCAN+rVV10", "program": "dft", "known_error": "In our tests on 74 crystals, 83 quadrupole couplings of various elements lay typically 10% from the measured ones, and within 25% four times in five, though small ones can be far off."}, "notes": ["The gradients are for atoms at rest. Vzz is the tensor's principal value of largest size. A coupling is the size of eQVzz/h, for the isotope's tabulated quadrupole moment Q (Stone, IAEA, INDC(NDS)-0833, 2021). A site's number counts its element's sites in the structure's order.", "Spin–orbit coupling is left out, which can move the gradients at and beside Ce. In our tests it moved some heavy elements' by next to nothing, and Bi's in Bi₂Se₃ by over half.", "The remaining notes are on the crystal's structure and ground state.", "The gap of a halide in r²SCAN+rVV10 is typically 25 to 35% too narrow, by our tests."], "caution": "The crystal's structure or ground state is in some doubt; see the notes after the results.", "structure": {"cell": {"a": 6.763, "b": 3.8, "c": 8.536, "beta": 115.84}, "sites": [["Ce", "2e", 0.1309, 0.25, 0.3927], ["O", "2e", 0.8571, 0.25, 0.4728], ["Br", "2e", 0.1578, 0.25, 0.8759], ["Br", "2e", 0.5819, 0.25, 0.7026]], "relaxed_in": "r²SCAN+rVV10", "starting_structure": "a guess, made by putting other elements into another crystal's structure, and relaxing or resizing it with learned potentials"}, "values": {"sites": {"Ce": {"Vzz_1e21_V_per_m2": -18.2, "asymmetry": 0.77}, "O": {"Vzz_1e21_V_per_m2": -0.66, "asymmetry": 0.31, "isotope": "17O", "quadrupole_coupling_size_MHz": 0.408, "highest_NQR_line_MHz": 0.12}, "Br1": {"Vzz_1e21_V_per_m2": -10.4, "asymmetry": 0.29, "Vzz_axis": "at 89° to its shortest bond (to Ce)", "isotope": "79Br", "quadrupole_coupling_size_MHz": 77.7, "highest_NQR_line_MHz": 39.4}, "Br2": {"Vzz_1e21_V_per_m2": 5.85, "asymmetry": 0.2, "Vzz_axis": "at 43° to its shortest bond (to Ce)", "isotope": "79Br", "quadrupole_coupling_size_MHz": 43.6, "highest_NQR_line_MHz": 22.0}}}, "ground_state": {"method": "r²SCAN+rVV10", "program": "dft", "energy_above_hull_meV_per_atom": 0, "magnetic_order": "none"}, "notes_on_the_results": {"notes": ["By Löwdin's projections, Br1's p orbital along the axis of Vzz holds 1.84 electrons, and the two across it 1.73 each on average; Br2's p orbital along the axis of Vzz holds 1.71 electrons, and the two across it 1.78 each on average. These counts move charge from anions to cations, so they compare only between sites with like neighbours, and to about 0.03 electron. In our tests an imbalance of under 0.2 electron followed the gradient poorly.", "The remaining notes are on the crystal's structure and ground state.", "The crystal's relaxation moved far from the starting structure."]}, "run_times": {"this_property": ["r²SCAN+rVV10 single point with electric field gradients (8 atoms, 200 k-points): 67 s on 4 vCPUs (Intel Xeon).", "r²SCAN+rVV10 single point (8 atoms, 200 k-points): 65 s on 4 vCPUs (Intel Xeon).", "Together these used 8.8 vCPU-minutes."]}}